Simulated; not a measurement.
{"formula": "CsNa2WBr8", "space_group": "P-1", "property": "magnetic ground state among collinear orders", "method": {"name": "r²SCAN+U+rVV10 (U = 3 eV on W)", "program": "dft", "known_error": "On oxides and halides with a U in our tests, it told rightly whether a magnet has a net moment or is an antiferromagnet in 158 of 184, missed measured ordered moments by 0.3 μB on average, and gave an order to 10 of 11 that really have none. Its competing phases and elements may have used any of our builds. Put on one zero, their energies agreed within 0.13 meV per atom in nine of ten, but about one magnetic run in fifty ended in another state."}, "notes": ["The moments are spins alone, and a site's is that within a sphere whose radius is about 0.4 of its atom's shortest bond. That holds only a third to three quarters of a 4d or 5d ion's spin.", "A label such as Br3 counts that element's sites, in the structure's order.", "The values with spin–orbit coupling rest on a further run, with no atom moved and the spins started along c. All the others leave it out.", "The magnetic orders were compared without spin–orbit coupling, which is strong on W, and can change which is lowest."], "caution": "Some of these results are doubtful; see the notes after them.", "structure": {"cell": {"a": 6.095, "b": 7.909, "c": 9.854, "alpha": 63.36, "beta": 82.42, "gamma": 94.82}, "sites": [["Cs", "1a", 0, 0, 0], ["Na", "2i", 0.3754, 0.4279, 0.2054], ["W", "1g", 0, 0.5, 0.5], ["Br", "2i", 0.1273, 0.5162, 0.7321], ["Br", "2i", 0.1716, 0.2016, 0.5473], ["Br", "2i", 0.3463, 0.7077, 0.3329], ["Br", "2i", 0.5157, 0.2141, 0.0661]], "relaxed_in": "r²SCAN+U+rVV10 (U = 3 eV on W)", "starting_structure": "a calculated one from the Alexandria database"}, "values": {"magnetic_order": "ferromagnetic", "kind_of_order_is_decided_in_this_method": false, "net_moment_μB_per_formula_unit": 1.0, "magnetisation_T": 0.028, "site_moments_μB": {"W": 0.79, "Br3": -0.05}, "with_spin_orbit": {"sizes_of_spin_moments_μB": {"W": 0.76}, "net_spin_moment_μB_per_formula_unit": 0.97}, "without_it_on_the_same_k_points": {"sizes_of_spin_moments_μB": {"W": 0.79}, "net_spin_moment_μB_per_formula_unit": 1.0}, "list_of_orders": [{"order": "parallel spins", "energy_meV_per_magnetic_atom": 0}, {"order": "spins opposed in none of the W–W pairs at 6.09 Å, none at 7.91 Å and all at 9.47 Å", "energy_meV_per_magnetic_atom": 0.2}, {"order": "spins opposed in none of the W–W pairs at 6.09 Å, all at 7.91 Å and none at 9.47 Å", "energy_meV_per_magnetic_atom": 0.4}, {"order": "spins opposed in none of the W–W pairs at 6.09 Å, all at 7.91 Å and all at 9.47 Å", "energy_meV_per_magnetic_atom": 0.5}, {"order": "spins opposed in all of the W–W pairs at 6.09 Å, none at 7.91 Å and all at 9.47 Å", "energy_meV_per_magnetic_atom": 1.9}]}, "ground_state": {"method": "r²SCAN+U+rVV10", "program": "dft", "energy_above_hull_meV_per_atom": 111}, "notes_on_the_results": {"notes": ["By their coarse meshes of k-points, the list's energies can be several meV off.", "The crystal's relaxation moved far from the starting structure.", "The magnetic order is undecided, since the lowest states are too close to rank with confidence. One of them has opposed spins and no net moment, and the values are for another.", "This is the lowest state found from 13 collinear starts. The list's distances and energies, per W, are from rougher runs with fewer k-points, on the structure relaxed from parallel spins. With the full k-points, and relaxed only where that promised a gain, the best other state lies 0.2 meV per W higher. In the rougher runs, an opposed order at +2.3 meV per W has a gap in r²SCAN+U+rVV10 that is 0.13 eV wider than parallel spins'. The list leaves out further states, from +2.1 up.", "The electrons with a U may settle in several states, and this is the lowest that a search found in this cell.", "The gap in r²SCAN+U+rVV10 may be too narrow, but a U on Mo or W can also open a gap in a crystal that is really a metal."]}}